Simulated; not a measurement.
{"formula": "AgMnPO4", "space_group": "P-1", "property": "relaxed structure and formation energy", "method": {"name": "r²SCAN+U (U = 1.7 eV on Mn)", "program": "dft", "known_error": "On oxides and halides with a U in our tests, it missed measured formation enthalpies by 0.03 eV per atom and volumes by 1% on average. Its competing phases and elements may have used any of our builds. Put on one zero, their energies agreed within 0.13 meV per atom in nine of ten, but about one magnetic run in fifty ended in another state."}, "notes": ["A learned potential took the relaxation's first steps, and DFT finished it. No distortion of lower symmetry was looked for, except any that an order of spins or orbitals brings, so the crystal may be unstable against one.", "The hull is built from a list of measured and predicted phases of these elements, in the same method. Most of those were relaxed by a learned potential and then loosely by DFT, which in a few left the potential's cell as it was.", "The energies of the metals with a U, and of O₂, F₂ and Cl₂, each have a shift that is fitted to measured formation enthalpies.", "A label such as Ag1 counts that element's sites, in the structure's order.", "The formation energy is relative to fcc Ag, Mn's fitted energy, black P (measured enthalpies usually start from red P or else from white P, which lies higher) and O₂'s fitted energy.", "Our list of phases has no other structure of this formula, so none was compared.", "Its gap is called direct or indirect in the zone of the magnetic cell, which is twice as large as the crystal's primitive cell and folds its bands.", "In our tests on oxides, the gap in r²SCAN with a U missed measured ones by 0.5 eV on average, and was about as often too wide as too narrow.", "r²SCAN+U can choose the wrong magnetic order, or give one to a crystal that really has none."], "structure": {"cell": {"a": 5.73, "b": 6.645, "c": 9.69, "alpha": 74.33, "beta": 80.47, "gamma": 77.67}, "sites": [["Ag", "2i", 0.1748, 0.4772, 0.2587], ["Ag", "2i", 0.3066, 0.6247, 0.6224], ["Mn", "2i", 0.2182, 0.8313, 0.9286], ["Mn", "2i", 0.339, 0.9341, 0.288], ["P", "2i", 0.1865, 0.1503, 0.5881], ["P", "2i", 0.3113, 0.2907, 0.9632], ["O", "2i", 0.0742, 0.7365, 0.3764], ["O", "2i", 0.1301, 0.1627, 0.9421], ["O", "2i", 0.2193, 0.1229, 0.4343], ["O", "2i", 0.2275, 0.5272, 0.904], ["O", "2i", 0.2327, 0.9326, 0.6988], ["O", "2i", 0.3455, 0.2357, 0.1265], ["O", "2i", 0.372, 0.2807, 0.6036], ["O", "2i", 0.4343, 0.7825, 0.1112]], "relaxed_in": "r²SCAN+U (U = 1.7 eV on Mn)", "before_relaxation": {"source": "a calculated one from the Materials Project", "space_group": "P-1", "cell": {"a": 5.871, "b": 6.698, "c": 9.83, "alpha": 74.79, "beta": 79.75, "gamma": 77.83}, "sites": [["Ag", "2i", 0.1718, 0.4764, 0.2594], ["Ag", "2i", 0.305, 0.6212, 0.6246], ["Mn", "2i", 0.2221, 0.8302, 0.9294], ["Mn", "2i", 0.342, 0.9331, 0.2887], ["P", "2i", 0.1878, 0.1475, 0.5901], ["P", "2i", 0.3126, 0.2883, 0.9661], ["O", "2i", 0.0701, 0.7419, 0.3714], ["O", "2i", 0.1328, 0.1589, 0.9482], ["O", "2i", 0.2211, 0.1219, 0.4366], ["O", "2i", 0.231, 0.5235, 0.9081], ["O", "2i", 0.2347, 0.9299, 0.6985], ["O", "2i", 0.3485, 0.2357, 0.128], ["O", "2i", 0.3702, 0.2789, 0.6059], ["O", "2i", 0.4368, 0.7854, 0.1101]]}}, "values": {"formation_energy_eV_per_atom": -2.014, "energy_above_hull_meV_per_atom": 0, "band_gap_eV": 2.17, "gap_is_direct": true, "least_direct_gap_eV": 2.17, "density_g_per_cm3": 4.97, "volume_Å3_per_atom": 12.31, "magnetic_order": "antiferromagnetic", "kind_of_order_is_decided_in_this_method": true, "net_moment_μB_per_formula_unit": 0.0, "dimensions_of_bonding": 3, "is_polar": false, "nearest_neighbours_Å": {"P–O": 1.52, "Mn–O": 2.08, "Ag–O": 2.24}, "neighbours": {"Ag1": "6 O at 2.24 to 3.06 Å and 1 Ag at 2.95 Å [1 more O at 3.33 Å]", "Ag2": "5 O (2 at 2.29 and 3 at 2.61 to 2.77 Å, the nearest two 166° apart) and 1 Ag at 2.95 Å [1 more O at 3.18 Å]", "Mn1": "6 O at 2.09 to 2.44 Å", "Mn2": "6 O (5 at 2.08 to 2.19 and 1 at 2.81 Å) [1 more O at 3.20 Å]", "P1 and P2": "4 O at 1.52 to 1.56 Å", "O1 and O7": "1 P at 1.55 to 1.56 Å, 1 Mn at 2.14 to 2.15 Å and 2 Ag (1 at 2.24 to 2.29 and 1 at 2.65 to 2.77 Å)", "O2": "1 P at 1.54 Å and 2 Mn at 2.17 and 2.19 Å", "O3": "1 P at 1.53 Å, 1 Mn at 2.08 Å (P–O–Mn 150°) and 1 Ag at 2.49 Å", "O4": "1 P at 1.52 Å, 1 Mn at 2.09 Å (P–O–Mn 146°) and 2 Ag at 2.61 and 3.01 Å", "O5": "1 P at 1.55 Å, 2 Mn at 2.14 and 2.81 Å and 1 Ag at 2.29 Å", "O6": "1 P at 1.56 Å, 2 Mn at 2.19 and 2.44 Å and 1 Ag at 2.28 Å", "O8": "1 P at 1.56 Å, 2 Mn at 2.15 and 2.24 Å and 1 Ag at 2.72 Å"}, "shortest_distances_of_other_pairs_Å": {"Mn–P": 2.93, "Ag–P": 3.33, "Ag–Mn": 3.34, "Mn–Mn": 3.37}, "lowest_mixture_of_other_formulas": [{"formula": "MnPO4", "space_group": "P2_1/c", "share_of_atoms": 0.857, "formation_energy_eV_per_atom": -2.34, "structure_is_by_analogy": true}, {"formula": "Ag", "share_of_atoms": 0.143}], "energy_above_that_mixture_meV_per_atom": -8}, "notes_on_the_results": {"notes": ["Through its 6 O, Ag1 shares edges with 3 Mn and 1 P, and corners with 2 Ag (Ag–O–Ag 63 to 110°), 3 Mn and 4 P. Through its 5 O, Ag2 shares edges with 1 Ag and 2 Mn, and corners with 2 Ag (Ag–O–Ag 63 to 110°), 2 Mn and 5 P. Through its 6 O, Mn1 shares edges with 2 Ag, 2 Mn and 1 P, and corners with 3 Ag, 1 Mn (Mn–O–Mn 126°) and 4 P. Through its 6 O, Mn2 shares edges with 3 Ag, 1 Mn and 1 P, and corners with 2 Ag, 1 Mn (Mn–O–Mn 126°) and 4 P. Through its 4 O, P1 shares an edge with 1 Mn, and corners with 6 Ag and 3 Mn. Through its 4 O, P2 shares edges with 1 Ag and 1 Mn, and corners with 3 Ag and 5 Mn.", "Occupations of the d shells' natural orbitals, out of 1 for each spin, with U = 1.7 eV on Mn: Mn1, majority 1.00 × 3, 0.99 × 2 and minority 0.09, 0.07, 0.03, 0.02 × 2; Mn2, majority 1.00 × 2, 0.99 × 3 and minority 0.09, 0.06, 0.04, 0.03 × 2."]}, "run_times": {"relaxation_and_ground_state": ["The learned potential PET-OMat, first guess at the structure, which DFT may not use (28 atoms): 21 s on 4 vCPUs (AMD EPYC).", "r²SCAN+U single point, 43 runs (spin-polarised): from 8 s (28 atoms, 32 k-points, light settings) to 84 s (56 atoms, 72 k-points) on 16 vCPUs (AMD EPYC), summing to 15 min.", "r²SCAN+U relaxation (28 atoms, 32 k-points, spin-polarised, 7 steps): 29 s on 16 vCPUs (AMD EPYC).", "r²SCAN+U single point with band energies, 2 runs (56 atoms, 72 k-points, spin-polarised): 53 s (bands at 7 k-points) and 2.0 min (bands at 85 k-points) on 16 vCPUs (AMD EPYC).", "Together these used 4.9 vCPU-hours."]}}